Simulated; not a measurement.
{"property": "hyperfine couplings of a paramagnetic defect, as ESR and ENDOR would see them", "host": "monoclinic ZrO₂", "formula": "ZrO2", "defect": "Mn on a site of Zr", "symbol": "Mn_Zr", "charge": 0, "spin_S": "3/2", "method": "Every coupling is calculated by DFT, and not measured, in the plane-wave PAW program VASP 6.6.1 (a patched build), with the tensors as in Szász, Hornos, Marsman and Gali (Phys. Rev. B 88, 075202). Each is under its method's name: the screened hybrid HSE06; DD-PBE0, an unscreened hybrid with a share of 1/ε∞ = 0.206 of exact exchange (with ε∞ from r²SCAN in our DFT code); the meta-GGA r²SCAN; or the GGA PBEsol. With less exact exchange a trapped carrier tends to spread further. The cell has 144 sites, on r²SCAN's lattice from our DFT code, with the Γ point alone, a cutoff of 400 eV and the PAW files Mn_pv, O and Zr_sv_GW. The starting structure and the spin came from an earlier search over sites, shapes and spins, in r²SCAN and HSE06 in our DFT code. HSE06 relaxed it at that spin, aiming at forces under 0.05 eV/Å. Each method was then made self-consistent at that one structure and spin, from HSE06's orbitals. The contact term includes VASP's perturbative term for the core's polarisation at Mn and O, which VASP finds with a GGA's potential in every method. It leaves out the frozen core's polarisation at Zr. No zero-field splitting is given, since this method can't give one for spins on heavier atoms or on separate anions. The calculation is scalar-relativistic, with no spin–orbit coupling, and so has no g shift and no orbital term. It has no vibrations either. Nuclear spins, moments and abundances are from EasySpin's table, after Stone (IAEA INDC(NDS)-0658 and 0650).", "lab_check": "For transition-metal guests' own nuclei, the method missed its check against 28 measured couplings: HSE06's median error in a coupling's size was 39%, with 8 within 30%. DD-PBE0's was 39%, r²SCAN's 51% and PBEsol's 48%. Even the 16 d³ and d⁵ ions of V to Fe, which have little orbital moment, were all too small in size in HSE06, by 30 to 57%. The 5 d⁷ and d⁸ ions of Co, Ni and Cu, whose orbital term is left out, were all too large, by 15 to 216%. For nuclei other than transition-metal guests' own, the method passed its check against 73 measured couplings of 45 centres: HSE06's median error in a coupling's size was 7%, with 65 within 30%. DD-PBE0's was 7%, r²SCAN's 10% and PBEsol's 19%. HSE06's median error in 16 measured quadrupole couplings' sizes was 8%, and 58 of 71 centres had the point group of their source's model. Signs weren't checked, and many of the measured values were read from abstracts or from others' tables. Another 8 measured centres have no finished calculation.", "known_error": "In tests in HSE06 on a few centres, the largest coupling of the atom with the most spin changed by up to 7% in a cell twice as large (5 centres, in SiC, AlN, Si₃N₄ and HfO₂), by up to 3% with a higher cutoff and finer grids (9 centres), and by under 1% when relaxed further (10). In the first two of those tests, weaker couplings changed by up to 11% and 6%. All of those were at the Γ point. For five more centres in smaller cells of InGaZnO₄, In₂O₃ and ZnO, three of them at a mean-value point, the higher cutoff and finer grids changed none by over 4%. In narrower gaps the spin reaches further, and the errors are larger: for Se⁺ in Si, in PBEsol, 512 sites on a mesh changed the nearest Si's coupling by about 20%, and a weaker one by over a factor of two. Each PAW file was tested on a few small radicals or free ions, against all-electron X2C in PySCF in the same functional, with the coupling's operator by our own code. Each isotope below has VASP's error in a for the worst test with s-like spin, and for the worst with pure p or d spin, whose a comes from polarisation alone, where there was such a test. Those errors are percentages of the all-electron HSE06 value, and a positive one lies on the side away from zero. With p or d spin, much of r²SCAN's and PBEsol's difference from HSE06 in a is this error in the core's treatment, so b and the atoms' spins compare the functionals more fairly. The field gradients weren't tested in that way. Quadrupole couplings of B, Zn, Ga, Ge and In may be somewhat off. Searching 47 defects again, with three times the random moves, found a state that was over 0.1 eV lower at 5 of their 154 stable charges (3%), all in oxides.", "definitions": "Couplings are for H = S·A·I, with the state's whole spin S, and include the sign of the isotope's magnetic moment. The isotropic part a is the contact term. The axial part b is half of the dipolar principal value of largest size, so an axial tensor has a + 2b along its axis and a − b across it. At g = 2, 28.0 MHz splits a line by 1 mT. Vzz is the electric field gradient's principal value of largest size, and η is |Vxx − Vyy|/|Vzz|. In the methods other than HSE06, b and Vzz are from the principal values whose axes lie nearest to HSE06's. An atom's spin is the net spin, in electrons, of all the space that is nearer to it than to any other atom, so a vacancy's is shared among its neighbours. The parts by angular momentum are those within its PAW sphere, which misses much of a diffuse orbital and can take in some of a neighbour's. Places are in Å from the defect's middle. They and the axes are in the Cartesian frame of the primitive cell below. A small v is a vacancy.", "notes": ["Spin lies in the d shell of Mn. Except in high-spin d⁵ and octahedral d³, the missing orbital term can change its couplings by up to a factor of three, or even their sign.", "A small a of Zr is rough, and wasn't used in finding the point group. The couplings were calculated with VASP's fine grid doubled. "], "structure_in_HSE06": {"in_words": "One Mn lies 0.31 Å from a 7-fold site of Zr, with 6 O at 1.84 to 2.16 Å.", "atoms_as_element_x_y_z_spin": ["Mn 0.00 0.00 0.00 3.09", "O -1.53 -1.02 -0.06 0.01", "O -0.64 0.71 -1.59 -0.05", "O -0.93 1.41 0.93 -0.02", "O 1.57 1.13 -0.62 -0.02", "O 1.11 -1.41 -0.96 -0.02", "O 0.79 -1.22 1.59 -0.01", "O 1.44 1.32 2.11 0.01"]}, "spin_on_all_atoms_by_element": {"HSE06": {"Mn": 3.09, "O": -0.12, "Zr": 0.03}, "DD-PBE0": {"Mn": 3.03, "O": -0.06, "Zr": 0.03}, "r²SCAN": {"Mn": 2.93, "O": 0.04, "Zr": 0.03}, "PBEsol": {"Mn": 2.79, "O": 0.16, "Zr": 0.04}}, "isotopes": {"⁵⁵Mn": {"I": "5/2", "γ/2π_MHz/T": 10.529, "Q_barn": 0.33, "natural_abundance_percent": 100.0, "tests_on_radicals": {"with pure d spin": {"all_electron_a_in_HSE06_MHz": -291, "VASP's_error_percent": {"HSE06": -9, "r²SCAN": 13, "PBEsol": 0}}}}, "¹⁷O": {"I": "5/2", "γ/2π_MHz/T": -5.774, "Q_barn": -0.0256, "natural_abundance_percent": 0.038, "tests_on_radicals": {"with s-like spin": {"all_electron_a_in_HSE06_MHz": -275, "VASP's_error_percent": {"HSE06": 3, "r²SCAN": 15, "PBEsol": 6}}, "with pure p spin": {"all_electron_a_in_HSE06_MHz": -58.8, "VASP's_error_percent": {"HSE06": 5, "r²SCAN": 69, "PBEsol": 19}}, "VASP's_error_in_b_in_HSE06_percent": 2}}, "⁹¹Zr": {"I": "5/2", "γ/2π_MHz/T": -3.975, "Q_barn": -0.176, "natural_abundance_percent": 11.22, "tests_on_radicals": {"with pure d spin": {"all_electron_a_in_HSE06_MHz": 241, "VASP's_error_percent": {"HSE06": 16, "r²SCAN": 58}}, "with s-like spin": {"all_electron_a_in_HSE06_MHz": -255, "VASP's_error_percent": {"HSE06": -12, "r²SCAN": -9, "PBEsol": -10}}, "VASP's_error_in_b_in_HSE06_percent": 0}}}, "about_the_shells": "No symmetry was imposed on the runs. The approximate point group has those of the crystal's operations that keep the nearby atoms within 0.07 Å (0.2 Å in a flexible network, if its bonds match), and the main spins and their couplings within 15%, in HSE06 or on a mesh if one was run. Spins and tensors are averaged over it, since the supercell and its k-point often have less symmetry than the defect. Where they split like nuclei by more than that, the group found is too low. A shell is the nuclei of one element that lie about as far from the defect's middle and whose principal values match within about 5% of the largest, by symmetry or by chance. Its values are their mean, and its place, neighbours and axis are those of one of them. Only the defect's own atoms, those with the most spin and the most strongly coupled are given, and none that lies nearly as close to the defect's image in the next cell. The values are for one frozen structure, whose spin can be gathered on fewer atoms than ESR finds. A real centre that hops or tunnels between like distortions shows their average, and one on another of the host's sites may differ.", "approximate_point_group": "C1", "shells": [{"nucleus": "⁵⁵Mn", "count": 1, "role": "the defect's own and the one with the most spin in HSE06", "place_Å": "0.00 0.00 0.00", "neighbours": "6 O at 1.84 to 2.16 Å", "spin_on_each_atom": {"HSE06": 3.089, "DD-PBE0": 3.034, "r²SCAN": 2.927, "PBEsol": 2.791}, "spin_in_its_sphere_in_HSE06": {"s": 0.019, "p": 0.027, "d": 3.034}, "isotropic_a_MHz": {"HSE06": -125, "DD-PBE0": -125, "r²SCAN": -109, "PBEsol": -118}, "core's_part_of_a_in_HSE06_MHz": -266, "axial_b_MHz": {"HSE06": 4.79, "DD-PBE0": 4.92, "r²SCAN": 4.52, "PBEsol": 5.75}, "principal_values_in_HSE06_MHz": [-131, -128, -115], "axis_of_b_in_HSE06": "0.46 0.32 0.83", "quadrupole_coupling_eQVzz/h_MHz": {"HSE06": -16.5, "DD-PBE0": -16.5, "r²SCAN": -16.5, "PBEsol": -15.7}, "η_in_HSE06": 0.86}, {"nucleus": "¹⁷O", "count": 1, "place_Å": "-0.64 0.71 -1.59", "from_the_nearest_atom_with_the_most_spin_Å": 1.85, "neighbours": "1 Mn at 1.85 Å and 2 Zr at 2.10 Å", "spin_on_each_atom": {"HSE06": -0.049, "DD-PBE0": -0.035, "r²SCAN": -0.008, "PBEsol": 0.017}, "spin_in_its_sphere_in_HSE06": {"s": -0.001, "p": -0.055}, "isotropic_a_MHz": {"HSE06": 0.81, "DD-PBE0": 0.37, "r²SCAN": -0.61, "PBEsol": -0.33}, "core's_part_of_a_in_HSE06_MHz": -2.81, "axial_b_MHz": {"HSE06": 6.27, "DD-PBE0": 5.72, "r²SCAN": 4.53, "PBEsol": 4.08}, "principal_values_in_HSE06_MHz": [13.4, -7.12, -3.8], "axis_of_b_in_HSE06": "0.32 -0.28 0.90", "quadrupole_coupling_eQVzz/h_MHz": {"HSE06": -5.42, "DD-PBE0": -5.25, "r²SCAN": -4.84, "PBEsol": -4.38}, "η_in_HSE06": 0.36}, {"nucleus": "¹⁷O", "count": 1, "place_Å": "-0.93 1.41 0.93", "from_the_nearest_atom_with_the_most_spin_Å": 1.93, "neighbours": "1 Mn at 1.93 Å and 2 Zr at 2.18 to 2.21 Å", "spin_on_each_atom": {"HSE06": -0.021, "DD-PBE0": -0.009, "r²SCAN": 0.015, "PBEsol": 0.043}, "spin_in_its_sphere_in_HSE06": {"s": -0.001, "p": -0.03}, "isotropic_a_MHz": {"HSE06": 2.08, "DD-PBE0": 1.56, "r²SCAN": -0.53, "PBEsol": 0.64}, "core's_part_of_a_in_HSE06_MHz": -1.38, "axial_b_MHz": {"HSE06": 5.15, "DD-PBE0": 4.81, "r²SCAN": 4.1, "PBEsol": 3.85}, "principal_values_in_HSE06_MHz": [12.4, -4.36, -1.78], "axis_of_b_in_HSE06": "-0.37 0.74 0.55", "quadrupole_coupling_eQVzz/h_MHz": {"HSE06": -5.91, "DD-PBE0": -5.75, "r²SCAN": -5.38, "PBEsol": -4.9}, "η_in_HSE06": 0.24}, {"nucleus": "¹⁷O", "count": 1, "place_Å": "-1.53 -1.02 -0.06", "from_the_nearest_atom_with_the_most_spin_Å": 1.84, "neighbours": "1 Mn at 1.84 Å and 2 Zr at 2.10 to 2.18 Å", "spin_on_each_atom": {"HSE06": 0.011, "DD-PBE0": 0.023, "r²SCAN": 0.043, "PBEsol": 0.071}, "spin_in_its_sphere_in_HSE06": {"s": -0.001, "p": -0.005}, "isotropic_a_MHz": {"HSE06": 1.02, "DD-PBE0": 0.67, "r²SCAN": -1.62, "PBEsol": 0.32}, "core's_part_of_a_in_HSE06_MHz": 0.03, "axial_b_MHz": {"HSE06": 4.9, "DD-PBE0": 4.66, "r²SCAN": 4.13, "PBEsol": 4.08}, "principal_values_in_HSE06_MHz": [10.8, -4.82, -2.93], "axis_of_b_in_HSE06": "0.81 0.54 0.25", "quadrupole_coupling_eQVzz/h_MHz": {"HSE06": -4.88, "DD-PBE0": -4.72, "r²SCAN": -4.38, "PBEsol": -3.88}, "η_in_HSE06": 0.31}, {"nucleus": "⁹¹Zr", "count": 1, "place_Å": "-2.40 -0.38 -1.96", "from_the_nearest_atom_with_the_most_spin_Å": 3.12, "neighbours": "7 O at 2.04 to 2.26 Å", "spin_on_each_atom": {"HSE06": 0.003, "DD-PBE0": 0.003, "r²SCAN": 0.004, "PBEsol": 0.006}, "spin_in_its_sphere_in_HSE06": {"s": 0.002, "d": 0.002}, "isotropic_a_MHz": {"HSE06": -5.66, "DD-PBE0": -6.14, "r²SCAN": -5.41, "PBEsol": -6.9}, "axial_b_MHz": {"HSE06": -0.68, "DD-PBE0": -0.7, "r²SCAN": -0.7, "PBEsol": -0.84}, "principal_values_in_HSE06_MHz": [-7.02, -5.3, -4.64], "axis_of_b_in_HSE06": "0.74 0.10 0.66", "quadrupole_coupling_eQVzz/h_MHz": {"HSE06": -20.1, "DD-PBE0": -20.0, "r²SCAN": -19.9, "PBEsol": -19.5}, "η_in_HSE06": 0.24}, {"nucleus": "¹⁷O", "count": 1, "place_Å": "1.11 -1.41 -0.96", "from_the_nearest_atom_with_the_most_spin_Å": 2.03, "neighbours": "1 Mn at 2.03 Å and 3 Zr at 2.18 to 2.29 Å", "spin_on_each_atom": {"HSE06": -0.022, "DD-PBE0": -0.018, "r²SCAN": -0.011, "PBEsol": -0.003}, "spin_in_its_sphere_in_HSE06": {"s": -0.001, "p": -0.027}, "isotropic_a_MHz": {"HSE06": 1.11, "DD-PBE0": 0.93, "r²SCAN": 0.11, "PBEsol": 0.69}, "core's_part_of_a_in_HSE06_MHz": -1.39, "axial_b_MHz": {"HSE06": 2.1, "DD-PBE0": 1.97, "r²SCAN": 1.66, "PBEsol": 1.58}, "principal_values_in_HSE06_MHz": [5.32, -1.17, -0.81], "axis_of_b_in_HSE06": "-0.65 0.65 0.41", "quadrupole_coupling_eQVzz/h_MHz": {"HSE06": -3.55, "DD-PBE0": -3.53, "r²SCAN": -3.47, "PBEsol": -3.32}, "η_in_HSE06": 0.19}, {"nucleus": "¹⁷O", "count": 1, "place_Å": "1.57 1.13 -0.62", "from_the_nearest_atom_with_the_most_spin_Å": 2.03, "neighbours": "1 Mn at 2.03 Å and 3 Zr at 2.17 to 2.31 Å", "spin_on_each_atom": {"HSE06": -0.017, "DD-PBE0": -0.013, "r²SCAN": -0.003, "PBEsol": 0.006}, "spin_in_its_sphere_in_HSE06": {"p": -0.024}, "isotropic_a_MHz": {"HSE06": -0.08, "DD-PBE0": -0.27, "r²SCAN": -1.27, "PBEsol": -0.47}, "core's_part_of_a_in_HSE06_MHz": -1.22, "axial_b_MHz": {"HSE06": 2.2, "DD-PBE0": 2.08, "r²SCAN": 1.81, "PBEsol": 1.78}, "principal_values_in_HSE06_MHz": [4.33, -2.43, -2.13], "axis_of_b_in_HSE06": "0.68 0.47 -0.56", "quadrupole_coupling_eQVzz/h_MHz": {"HSE06": -2.83, "DD-PBE0": -2.81, "r²SCAN": -2.8, "PBEsol": -2.61}, "η_in_HSE06": 0.13}, {"nucleus": "⁹¹Zr", "count": 1, "place_Å": "0.56 2.27 -2.33", "from_the_nearest_atom_with_the_most_spin_Å": 3.3, "neighbours": "7 O at 2.06 to 2.28 Å", "spin_on_each_atom": {"HSE06": 0.005, "DD-PBE0": 0.005, "r²SCAN": 0.006, "PBEsol": 0.008}, "spin_in_its_sphere_in_HSE06": {"s": 0.002, "d": 0.003}, "isotropic_a_MHz": {"HSE06": -3.36, "DD-PBE0": -3.52, "r²SCAN": -3.3, "PBEsol": -4.19}, "axial_b_MHz": {"HSE06": -0.46, "DD-PBE0": -0.47, "r²SCAN": -0.47, "PBEsol": -0.54}, "principal_values_in_HSE06_MHz": [-4.28, -3.15, -2.66], "axis_of_b_in_HSE06": "0.10 0.73 -0.67", "quadrupole_coupling_eQVzz/h_MHz": {"HSE06": -30.5, "DD-PBE0": -30.5, "r²SCAN": -30.0, "PBEsol": -30.2}, "η_in_HSE06": 0.11}], "agreement_between_methods": {"about": "Each is against HSE06. The overlap is 1 − Σ|s − s′|/Σ(|s| + |s′|) over all atoms, and is 1 where their spins are the same. The counts and the mean are over the shells above that have a principal value of 5 MHz or more in HSE06, and the mean is of the changes' sizes, in the principal value whose axis lies nearest to that of HSE06's largest. DD-PBE0 has nearly HSE06's share of exact exchange in this host, so their agreement is little test.", "DD-PBE0": {"overlap_of_the_atoms'_spins": 0.98, "shells_with_the_same_sign_of_a": "6 of 6", "same_strongest_shell": true, "mean_change_in_the_largest_principal_value_percent": 8}, "r²SCAN": {"overlap_of_the_atoms'_spins": 0.95, "shells_with_the_same_sign_of_a": "3 of 6", "same_strongest_shell": true, "mean_change_in_the_largest_principal_value_percent": 27}, "PBEsol": {"overlap_of_the_atoms'_spins": 0.91, "shells_with_the_same_sign_of_a": "5 of 6", "same_strongest_shell": true, "mean_change_in_the_largest_principal_value_percent": 25}}, "host_crystal": {"space_group": "P2_1/c", "primitive_cell_Å": ["5.1534 0.0000 -0.0098", "0.0000 5.2249 0.0000", "-0.8617 0.0000 5.2606"], "supercell_matrix": [[-1, -2, -1], [1, -2, 1], [-2, 1, 1]], "nearest_image_Å": 12.5}, "run_times": ["a rough start in PBEsol or PBEsol+U, an HSE06 relaxation, and the couplings in HSE06 and then in the three other methods, in VASP (144 atoms): 17,945 s on 16 vCPUs (AMD EPYC)."]}